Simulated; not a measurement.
{"material": "amorphous B₀.₉Dy₀.₁O₁.₅ on 4H-SiC", "family": "amorphous insulators on GaN and silicon carbide", "design": {"channel": "4H-SiC", "host": "B", "guest": "Dy", "share": 0.1, "nitrogen": 0}, "what": "band alignment of amorphous B₀.₉Dy₀.₁O₁.₅ on 4H-SiC(0001)", "method": "The line-up is the mean of 10 stacks in r²SCAN, and the insulator's edges are the median of 6 vibrating cells in dielectric-dependent PBE0. All were quenched with the learned potential PET-MAD. The channel's edges are HSE06's, with spin–orbit coupling. The code is our DFT code, but for the channel's lattice and spin–orbit shift and the permittivity, which are VASP's. The interfaces are abrupt, with no interlayer. A stack has a gap if r²SCAN gives it over 0.3 eV at its one k-point. The others are averaged in, and the barriers are unsound if they are the majority. The optical permittivity is from r²SCAN in VASP.", "check_against_measurements": {"summary": "Barriers for holes were compared with 18 photoemission values from three groups, mostly of simple oxides on GaN. A change of insulator within one group's values was 0.63 eV off, against 1.03 eV for predicting no change, but among the metal oxides alone it was hardly better than predicting no change. Barriers for electrons failed the same check (1.6 eV off, no better than no change), and oxynitrides, the interface's own dipole and the other properties are unchecked.", "properties": {"barrier for holes": {"bar": "missed, with an error in a change of 0.63 eV, where 0.5 was allowed and predicting no change gives 1.03", "least_change_taken_as_resolved": "0.65 eV"}}, "failed": {"barrier for electrons": "an error in a change of 1.63 eV, against a bar of 0.50 and 1.60 for predicting no change"}}, "known_limit": "Against 12 measured cases on GaN and SiC, ten of this method's conduction edges were within about 0.8 eV, as often high as low. MgO's was about 3 eV too low, and that of an oxide of Al and Ti 1.5 eV too high. So a change in the barrier for electrons between insulators was no better than predicting none. Where our DFT code holds a lanthanide's 4f shell in the core, it uses pslibrary's PAW files with an added f projector. That projector was set by agreement with VASP, so a repeat in VASP isn't wholly independent.", "caveats": ["The learned potential treated Dy as Y. DFT has Dy with its 4f shell in the core, so the edges leave out any 4f levels.", "By our own rule, a cell is partly crystallised if its cations' strongest Bragg peak is over half a perfect crystal's. Glassy ones have 0.15 to 0.4 of it, and some lie between.", "The hybrid's gaps of these glasses can miss those of real films by about 2 eV either way. Silica's is 9.9 eV against a measured 8.9 (Afanas'ev and Stesmans, 2000), and MgO's barriers on GaN are 2.3 eV for holes and 0.1 for electrons, against a measured 1.2 and 2.8 (Supardan and colleagues, 2019)."], "percent_of_stacks_with_a_gap": 100.0, "channel_gap_ev": 3.137, "values": {"electron_barrier_ev": 3.117, "hole_barrier_ev": 2.999, "insulator_gap_ev": 9.253, "density_g_cm3": 2.314, "optical_permittivity": 2.149}, "standard_errors_of_sampling": {"electron_barrier_ev": 0.208, "hole_barrier_ev": 0.23, "insulator_gap_ev": 0.111, "density_g_cm3": 0.058, "optical_permittivity": 0.026}, "partly_crystallised_but_counted_with_the_rest": {"stacks": "0 of 10", "cells_of_the_glass": "0 of 6"}, "definitions": "The barrier for holes is the channel's valence edge less the insulator's, and that for electrons is the insulator's conduction edge less the channel's. By our own rule, the glass's valence edge passes over one filled level for every 20 anions, which in oxides usually puts it 0.2 to 0.7 eV under the highest, and with nitrogen can put it further. Its conduction edge passes over up to as many empty levels that are spread over fewer than ten atoms.", "run_times": ["r²SCAN and HSE06 on the channel's crystal in our DFT code (8 atoms): 8 s on 16 vCPUs (Intel Xeon).", "melt, quench and vibrations of the glass with PET-MAD, 6 runs (125 atoms): 2,662 to 3,366 s each on 4 vCPUs (AMD EPYC).", "r²SCAN relaxation of the glass in our DFT code, 6 runs (125 atoms): 590 to 1,026 s each on 16 vCPUs (Intel Xeon).", "levels of the glass in our DFT code, once with HSE06 and twice with dielectric-dependent PBE0, 6 runs (125 atoms): 305 to 611 s each on 16 vCPUs (Intel Xeon).", "melt and quench of the insulator on the channel with PET-MAD, 10 runs (300 atoms): 1,285 to 2,053 s each on 16 vCPUs (AMD EPYC).", "r²SCAN relaxation of the stack in our DFT code, 10 runs (396 atoms): 357 to 697 s each on 16 vCPUs (Intel Xeon)."]}